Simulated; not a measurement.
{"formula": "Cu2CdSiTe2S2", "space_group": "C2", "property": "Bader charges", "method": {"name": "r²SCAN, with Bader's analysis of the density", "program": "our DFT code", "known_error": "In our tests on over 100 crystals, our DFT code's and VASP's mean charges of an element differed by 0.01 e in the median, and by about 0.3 e at most, in perchlorates, where our DFT code's match a calculation with all the electrons."}, "notes": ["A Bader charge is not an oxidation state: in a salt it's usually smaller, and in an alloy it also counts how the atoms share the space.", "Our own script averages the atoms' charges, and gives any maximum of the density on a bond between two like atoms of a non-metal or metalloid to those atoms.", "The values leave out spin–orbit coupling.", "The remaining notes are on the crystal's structure and ground state.", "r²SCAN puts Cu's and Ag's filled d levels too high, so such a compound's gap is typically 0.6 to 1.1 eV too narrow, and can close."], "values": {"mean_charges_e": {"Cu": 0.4, "Cd": 0.77, "Si": 1.7, "Te": -0.49, "S": -1.14}, "mean_basin_volumes_Å3": {"Cu": 15.5, "Cd": 21.5, "Si": 11.4, "Te": 35.0, "S": 25.9}}, "structure": {"cell": {"a": 12.281, "b": 5.805, "c": 5.792, "beta": 115.89}, "sites": [["Cu", "4c", 0.25, 0, 0.3014], ["Cd", "2a", 0, 0.4802, 0], ["Si", "2b", 0, 0.0436, 0.5], ["Te", "4c", 0.1387, 0.7884, 0.8628], ["S", "4c", 0.126, 0.2372, 0.4034]], "relaxed_in": "r²SCAN", "starting_structure": "a calculated one from the Open Quantum Materials Database"}, "ground_state": {"method": "r²SCAN", "program": "our DFT code", "energy_above_hull_meV_per_atom": 58, "magnetic_order": "none"}, "run_times": {"this_property": ["Our DFT code, r²SCAN single point with Bader charges (8 atoms, 216 k-points): 35 s on 4 vCPUs (AMD EPYC)."]}}